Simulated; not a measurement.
{"formula": "C22H28Br2N4O2PtS2", "space_group": "P-1", "property": "relaxed structure and formation energy", "method": {"name": "r²SCAN+rVV10", "program": "dft", "known_error": "On molecular and organic crystals with hydrogen in our tests, none with a Hubbard U, it put 14 formation energies 0.1 eV per atom below their measured enthalpies, and made volumes 5% too small, on average. Its competing phases and elements may have used any of our builds. Put on one zero, their energies agreed within 0.13 meV per atom in nine of ten, but about one magnetic run in fifty ended in another state."}, "notes": ["The values with spin–orbit coupling rest on a further run, with no atom moved. All the others leave it out.", "The hull is built from a list of measured and predicted phases of these elements, in the same method. Most of those were relaxed by a learned potential and then loosely by DFT, which in a few left the potential's cell as it was.", "In our tests the cohesive energies of 22 transition metals missed by 0.4 eV per atom on average, and a compound carries its elements' errors in proportion.", "The formation energy leaves out zero-point energy, which matters with so much hydrogen, and in our tests those of compounds rich in N–H bonds lay 0.06 to 0.19 eV per atom below their measured enthalpies.", "The cohesive energy is relative to free atoms, and not to free molecules.", "An organic compound can lie far above the hull and still keep, since its bonds change only over high barriers.", "The groups are judged by their atoms' distances, and leave out bonds to metals.", "A label such as N1 counts that element's sites, in the structure's order.", "Our list of phases has no other structure of this formula, so none was compared.", "In a crystal of molecules, the gap in r²SCAN+rVV10 was typically 35 to 45% narrower than by G₀W₀ in our tests.", "With spin–orbit coupling a gap in r²SCAN+rVV10 is usually too narrow, so it needn't be nearer the real one than the gap without."], "structure": {"cell": {"a": 8.366, "b": 8.76, "c": 9.72, "alpha": 104.89, "beta": 111.53, "gamma": 97.87}, "sites": [["N", "2i", 0.0826, 0.2737, 0.6726], ["N", "2i", 0.1281, 0.9576, 0.3746], ["H", "2i", 0.0048, 0.2597, 0.5583], ["H", "2i", 0.1545, 0.0477, 0.3316], ["H", "2i", 0.1398, 0.5693, 0.6352], ["H", "2i", 0.1588, 0.5548, 0.1439], ["H", "2i", 0.2167, 0.4825, 0.8704], ["H", "2i", 0.2629, 0.4456, 0.5668], ["H", "2i", 0.2492, 0.7575, 0.0306], ["H", "2i", 0.355, 0.3709, 0.8134], ["H", "2i", 0.3455, 0.5751, 0.415], ["H", "2i", 0.378, 0.2095, 0.4267], ["H", "2i", 0.4181, 0.7378, 0.8733], ["H", "2i", 0.4379, 0.7392, 0.6999], ["H", "2i", 0.4654, 0.0286, 0.8129], ["H", "2i", 0.4578, 0.3844, 0.1956], ["Pt", "1a", 0, 0, 0], ["C", "2i", 0.0252, 0.1622, 0.7252], ["C", "2i", 0.2354, 0.4139, 0.7684], ["C", "2i", 0.2368, 0.9699, 0.5262], ["C", "2i", 0.2567, 0.5211, 0.6728], ["C", "2i", 0.281, 0.6514, 0.2124], ["C", "2i", 0.3328, 0.7636, 0.1484], ["C", "2i", 0.3864, 0.6624, 0.3652], ["C", "2i", 0.4021, 0.1042, 0.6106], ["C", "2i", 0.4236, 0.6611, 0.7678], ["C", "2i", 0.4563, 0.2154, 0.5458], ["C", "2i", 0.491, 0.8845, 0.2358], ["O", "2i", 0.1984, 0.8736, 0.5881], ["S", "2i", 0.1426, 0.1735, 0.9141], ["Br", "2i", 0.0541, 0.247, 0.2181]], "relaxed_in": "r²SCAN+rVV10", "before_relaxation": {"source": "a measured one from the Crystallography Open Database", "space_group": "P-1", "cell": {"a": 8.664, "b": 8.818, "c": 9.747, "alpha": 104.61, "beta": 112.26, "gamma": 98.66}, "sites": [["N", "2i", 0.0823, 0.2707, 0.676], ["N", "2i", 0.1258, 0.9579, 0.3699], ["H", "2i", 0.026, 0.26, 0.582], ["H", "2i", 0.151, 0.024, 0.336], ["H", "2i", 0.1525, 0.5649, 0.6505], ["H", "2i", 0.1798, 0.572, 0.1615], ["H", "2i", 0.2268, 0.4724, 0.867], ["H", "2i", 0.2546, 0.4553, 0.5804], ["H", "2i", 0.2615, 0.7576, 0.0523], ["H", "2i", 0.3407, 0.3704, 0.8067], ["H", "2i", 0.3591, 0.5874, 0.4156], ["H", "2i", 0.3803, 0.2062, 0.4349], ["H", "2i", 0.4168, 0.7242, 0.8701], ["H", "2i", 0.4287, 0.727, 0.7108], ["H", "2i", 0.4748, 0.0409, 0.8037], ["H", "2i", 0.4806, 0.3863, 0.1979], ["Pt", "1a", 0, 0, 0], ["C", "2i", 0.0263, 0.1616, 0.7288], ["C", "2i", 0.2361, 0.4099, 0.772], ["C", "2i", 0.2361, 0.9705, 0.5217], ["C", "2i", 0.2536, 0.5197, 0.679], ["C", "2i", 0.2868, 0.6546, 0.221], ["C", "2i", 0.3354, 0.7644, 0.1559], ["C", "2i", 0.3928, 0.6641, 0.372], ["C", "2i", 0.4001, 0.1052, 0.6052], ["C", "2i", 0.4193, 0.6585, 0.7739], ["C", "2i", 0.4515, 0.2145, 0.5398], ["C", "2i", 0.4914, 0.8841, 0.2415], ["O", "2i", 0.2002, 0.8755, 0.5841], ["S", "2i", 0.1436, 0.1728, 0.9178], ["Br", "2i", 0.0498, 0.2447, 0.2139]]}}, "values": {"formation_energy_eV_per_atom": -0.182, "energy_above_hull_meV_per_atom": 168, "cohesive_energy_eV_per_atom": 4.69, "band_gap_eV": 2.4, "gap_is_direct": false, "least_direct_gap_eV": 2.41, "density_g_per_cm3": 2.15, "volume_Å3_per_atom": 10.15, "magnetic_order": "none", "formation_energy_with_spin_orbit_eV_per_atom": -0.18, "band_gap_with_spin_orbit_eV": 2.24, "least_direct_gap_with_spin_orbit_eV": 2.24, "covalent_groups_of_non_metals_per_formula_unit": {"C11H14N2OS": 2}, "dimensions_of_bonding": 0, "is_polar": false, "nearest_neighbours_Å": {"N–H": 1.02, "H–C": 1.08, "C–O": 1.23, "N–C": 1.32, "C–C": 1.39, "C–S": 1.7, "Pt–S": 2.31, "H–Br": 2.38}, "neighbours": {"N1 and N2": "1 H at 1.02 Å and 2 C at 1.32 to 1.45 Å (C–N–C 124 to 126°)", "H1": "1 N at 1.02 Å, facing 1 O at 1.76 Å (N–H···O 136°)", "H2": "1 N at 1.02 Å, facing 1 Br at 2.38 Å (N–H···Br 148°)", "H3, H4, H5, H6, H7, H8, H9, H10, H11, H12, H13 and H14": "1 C at 1.08 to 1.10 Å", "Pt": "2 S at 2.31 Å and 2 Br at 2.46 Å [PtS₂Br₂ square, angles 85 to 95°]", "C1": "2 N at 1.32 and 1.37 Å (119° apart) and 1 S at 1.70 Å", "C2": "2 H at 1.10 Å (107° apart), 1 N at 1.45 Å and 1 C at 1.52 Å (N–C–C 110°)", "C3": "1 O at 1.23 Å, 1 N at 1.38 Å and 1 C at 1.48 Å", "C4": "2 H at 1.09 and 1.10 Å (107° apart) and 2 C at 1.52 Å (C–C–C 111°)", "C5, C6, C7, C10 and C11": "1 H at 1.08 to 1.09 Å and 2 C at 1.39 to 1.40 Å (C–C–C 120°)", "C8": "3 C (2 at 1.40 and 1 at 1.48 Å)", "C9": "3 H at 1.09 Å and 1 C at 1.52 Å", "O": "1 C at 1.23 Å", "S": "1 C at 1.70 Å and 1 Pt at 2.31 Å (C–S–Pt 115°)", "Br": "1 H at 2.38 Å (bonded to another atom) and 1 Pt at 2.46 Å"}, "lowest_mixture_of_other_formulas": [{"formula": "C", "share_of_atoms": 0.328}, {"formula": "NH4Br", "space_group": "P-43m", "share_of_atoms": 0.197, "formation_energy_eV_per_atom": -0.6, "structure_is_from": "the Materials Project"}, {"formula": "(NH4)2S", "space_group": "Fm-3m", "share_of_atoms": 0.18, "formation_energy_eV_per_atom": -0.377, "structure_is_from": "OQMD"}, {"formula": "CH4", "space_group": "I-43m", "share_of_atoms": 0.164, "formation_energy_eV_per_atom": -0.258, "structure_is_from": "the Materials Project"}, {"formula": "H2O", "space_group": "R-3", "share_of_atoms": 0.098, "formation_energy_eV_per_atom": -1.067, "structure_is_from": "the Materials Project"}, {"formula": "PtS", "space_group": "P4_2/mmc", "share_of_atoms": 0.033, "formation_energy_eV_per_atom": -0.518, "structure_is_from": "the Materials Project"}], "energy_above_that_mixture_meV_per_atom": 168}, "measured": ["Measured at 100 K: a = 8.664 Å, b = 8.818 Å, c = 9.747 Å, α = 104.61°, β = 112.26° and γ = 98.66° (Westra et al., Acta Crystallographica C, 2004; COD 2014194). The relaxed volume is 3.5% smaller. In the measured cell, the relaxed fractional coordinates put every atom but H within 0.09 Å of its measured place, and every H within 0.24 Å. A measured place of H is often rough, above all where it was found with X-rays, which hardly see H and put it too near the atom that it is bonded to."], "notes_on_the_results": {"notes": ["DFT reaches this structure both by itself and after a learned potential has taken the relaxation's first steps. No distortion of lower symmetry was looked for, except any that an order of spins or orbitals brings, so the crystal may be unstable against one.", "The strongest bonds, judged by their lengths, form separate PtC₂₂O₂N₄H₂₈S₂Br₂ groups, and the shortest contact between those is H–H at 2.31 Å. Between atoms other than H it is C–O at 3.21 Å.", "The formation energy is relative to N₂ molecules, H₂ molecules, fcc Pt, graphite, O₂ molecules, orthorhombic S₈ and solid Br₂.", "No moments survive from a start with parallel spins.", "The band gap is indirect, from the zone-boundary point k = (0.5, 0, −0.5) to the zone-boundary point k = (0.5, 0.5, −0.5). The least direct gap lies at the zone-boundary point k = (0.5, 0.5, −0.5). Here k is in the reciprocal axes of the conventional cell."]}, "run_times": {"relaxation_and_ground_state": ["The learned potential PET-MAD, first guess at the structure, which DFT may not use (61 atoms): 48 s on 4 vCPUs (AMD EPYC).", "r²SCAN+rVV10 single point, 3 runs (61 atoms): from 6 s (12 k-points) to 16 s (18 k-points, spin-polarised) on 16 vCPUs (AMD EPYC), summing to 32 s.", "r²SCAN+rVV10 relaxation, 5 runs (61 atoms): from 17 s (18 k-points, 2 steps) to 35 s (18 k-points, 15 steps) on 16 vCPUs, summing to 2.0 min.", "r²SCAN+rVV10 single point with band energies, 2 runs (61 atoms, 18 k-points): 13 s (bands at 52 k-points) and 28 s (bands at 78 k-points) on 16 vCPUs (AMD EPYC).", "r²SCAN+rVV10+SOC single point with band energies, 2 runs (61 atoms, 12 k-points): 37 s (bands at 12 k-points) and 75 s (with a search for the band edges over many further k-points) on 16 vCPUs (Intel Xeon).", "Together these used 84 vCPU-minutes."]}}